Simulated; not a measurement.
{"formula": "Mn2Ni3Ge", "space_group": "R-3m", "property": "magnetocrystalline anisotropy and orbital moments", "method": {"name": "r²SCAN with spin–orbit coupling, in the projected form, by second variation, summed by tetrahedra", "program": "dft", "known_error": "On 20 ferromagnetic metals in our tests, given their measured structures and orders, it had the measured easy direction for 16 and the anisotropy constant within a factor of two for 10, but another order can reverse its sign. r²SCAN has no unique form for spins that can tilt. On 60 random magnets with small cells, in the DFT code but with smearing, older PAW data and coarser k-meshes, the spin–orbit part in its multicollinear form, which we trust less, differed from the projected form's by a median of 21%, and had the other sign for 6. In the projected form, second variation came within 10% of self-consistent runs for 56 of the 58 of those that had both."}, "notes": ["The anisotropy is for 0 K, and includes the dipolar energy. We haven't tested the orbital moments against measurements.", "The remaining notes are on the crystal's structure and ground state.", "r²SCAN can give a metal moments that are too large, or that the real one lacks, and can choose the wrong order.", "r²SCAN's large moments on Mn made several metals' volumes over 5% too large in our tests."], "structure": {"cell": {"a": 4.825, "c": 11.181}, "sites": [["Mn", "6c", 0, 0, 0.3776], ["Ni", "9d", 0.5, 0, 0.5], ["Ge", "3a", 0, 0, 0]], "relaxed_in": "r²SCAN", "starting_structure": "a calculated one from the Alexandria database"}, "values": {"anisotropy_constant_MJ_per_m3": -0.54, "anisotropy_energy_meV_per_magnetic_atom": -0.13, "easy_plane_at_right_angles_to": "c", "direction_is_clear_of_the_k_point_error": true, "orbital_moments_μB": {"spins along c": {"Mn": 0.014}, "spins along a": {"Mn": 0.013}}}, "ground_state": {"method": "r²SCAN", "program": "dft", "energy_above_hull_meV_per_atom": 9, "magnetic_order": "antiferromagnetic"}, "notes_on_the_results": {"notes": ["In the calculated order, spins are opposed in all of the Mn–Mn pairs at 2.74 Å and in all at 2.96 Å. The real crystal's pattern can be another.", "Spin–orbit coupling is added to the collinear state by second variation. In r²SCAN the spin moments within atomic spheres are Mn ±4.02 μB.", "The spins lie in the plane at right angles to c. Along c they cost 0.126 meV per magnetic atom more, so K = −0.54 MJ/m³, to within about 0.04 from the k-points and how they are summed.", "In meV per magnetic atom, the energy along a less that along c is made of −0.105 from spin–orbit coupling in second variation with smearing, −0.008 from removing the smearing and −0.013 from the dipolar fields between the atoms (without a sample's shape). Half the change in each element's spin–orbit energy is Mn −0.081, Ni −0.007, Ge −0.016. That splits what two elements cause together equally between them, and would add up to the first part if second order were exact.", "Orbital moments are means over a site's atoms, projected on orthogonalised (Löwdin) atomic orbitals, in second variation, and positive where parallel to the atom's spin.", "The dipolar part is summed over the spin density of the run without spin–orbit coupling. It leaves out each atom's field on itself, taking an atom to be all the points that lie nearest to it. With touching spheres as the atoms, it would be −0.014 meV per magnetic atom, in place of −0.013.", "In its projected form, r²SCAN sees the spin density only along the direction that is being tested, so a tilt of the spins away from that direction has no exchange field.", "The finest k-mesh has 13,824 points. The directions' energies are summed on it by tetrahedra, which have no smearing but converge more slowly with the k-mesh. The density, the spin and orbital moments and the elements' shares have a Gaussian smearing of 0.1 eV. The PAW data and the cutoff, of 528 eV, are the defaults of the DFT code.", "The remaining notes are on the crystal's structure and ground state.", "The crystal lies 9 meV per atom above another structure of this formula, one from our own calculations in space group P6_3/mmc."]}, "run_times": {"this_property": ["r²SCAN single point (6 atoms, 8×8×8 k-mesh, spin-polarised): 20 s on 4 vCPUs (Intel Xeon).", "NumPy and SciPy, dipolar sum over the spin density: 3 s on 4 vCPUs (Intel Xeon).", "r²SCAN single point with force-theorem magnetic anisotropy, continued from the converged state, 2 runs (6 atoms, 8×8×8 k-mesh, spin-polarised): 2.9 min (16×16×16 k-mesh for the non-self-consistent bands) and 7.4 min (24×24×24 k-mesh for the non-self-consistent bands) on 4 vCPUs (Intel Xeon).", "Together these used 43 vCPU-minutes."]}}